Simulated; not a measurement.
{"material": "Cr on α-Ga₂O₃(0001)", "family": "contacts to zinc oxide and gallium oxide", "design": {"semiconductor": "alpha-Ga2O3", "face": "(0001)", "contact": "Cr"}, "name": "Cr on α-Ga₂O₃(0001)", "semiconductor": "alpha-Ga2O3", "semiconductor_face": "(0001)", "contact": "Cr", "contact_structure": "bcc", "contact_space_group": "Im-3m", "spin": "none, so any magnetic order is left out", "terminating_element": null, "segregated_element": null, "method": "Periodic cells of alternating semiconductor and contact, each with two interfaces and its own orientation of the contact, which takes the strain. The learned potential PET-MAD chose each cell's endings and arrangement. Our DFT code then relaxed all but the semiconductor's middle in r²SCAN (PAW, 480 eV). A barrier joins r²SCAN's Fermi level to the bulk's HSE06 band edges through the electrostatic potential in that middle, with spin–orbit coupling in the valence edge. It and the interface energy are means of the cell's two interfaces. The interface energy is against the bulk semiconductor and the strained contact, whose strain energy is the learned potential's, at the chemical potentials given, which are in the middle of any range that is left free, and against the pure element for any added atoms. That with no reservoir has each cell at the potentials that favour it least, of those that the two crystals allow. A relaxation has settled once its forces are under 0.12 eV/Å and the next step promises under 0.03 eV, or once they are under 0.35 eV/Å and two steps have gained under 0.03 eV.", "check_against_measurements": {"summary": "This method failed its comparison with measurements on such contacts. Against published electron barriers of 28 contacts on ZnO and β-Ga₂O₃, it was 0.57 eV off (root mean square), and 0.28 eV too low on average. The difference between two contacts was 0.75 eV off, which is worse than the 0.25 eV of predicting none, as it makes barriers vary with the metal far more than measured ones do. Compounds and interface energies are unchecked. That comparison came before the search was made to favour stoichiometric faces, and a rerun of most of its cases was still worse than predicting none. The calculated gaps of ZnO and β-Ga₂O₃ are only 2.50 and 4.19 eV, against a measured 3.35 (as quoted in Allen's thesis, University of Canterbury, 2008) and 4.88 (as quoted by Mock et al., Physical Review B 96, 245205, 2017), so hole barriers are probably too low. So these values are this method's, and aren't known to be a real contact's.", "properties": {}}, "notes": ["every interface is clean and at 0 K; the search lets the outer 3 to 4 Å of each crystal mix, which for a reactive metal can take up most or all of the contact, as that may be only 11 Å thick", "the search is short and can miss the lowest arrangement, and the barriers have no image lowering or band bending", "the k-mesh is shifted to leave out the zone's centre, so states at a band's very edge aren't sampled; a negative barrier means that the Fermi level lies in the band, and its size is rough", "VASP supplied the band edges' small steps from the k-mesh to the true extrema, and the spin–orbit shift", "in choosing the cells, any more or less O than a stoichiometric face has was priced at whichever end of the semiconductor's range of chemical potentials favours it least"], "caution": "Some of these results are doubtful; see the notes after them.", "electron_barrier_eV": 0.39, "hole_barrier_eV": 4.24, "hse06_band_gap_eV": 4.62, "interface_energy_J_per_m2": 1.25, "interface_energy_with_no_reservoir_J_per_m2": 2.53, "values_are": "means over the cells", "cells_without_a_result": 0, "barrier_standard_error_eV": 0.16, "barrier_standard_error_is": "from the 0.27 eV by which such a contact's cells usually scatter", "chemical_potentials_against_the_elements_eV": {"Ga": -2.59, "O": -1.72, "Cr": 0.0}, "cells": [{"contact_face": "(110)", "contact_strains_percent": [1.7, -6.6], "area_angstrom2": 64.5, "formula": "Cr84Ga54O90", "electron_barrier_eV": 0.19, "hole_barrier_eV": 4.44, "interface_energy_J_per_m2": 0.55, "k_mesh": [6, 2, 1], "largest_force_eV_per_angstrom": 0.093, "relaxation_settled": true, "thickest_mixed_layer_angstrom": 0.0, "contact_atoms": 84, "contact_atoms_over_3.6_angstrom_from_the_semiconductors": 54, "structure_from_the_learned_potential": {"lattice_angstrom": [[4.984, 0.0, 0.0], [-2.492, 12.95, 0.0], [0.891, 5.878, 35.748]], "species": ["Cr", "Cr", "Cr", "Cr", "Cr", "Cr", "Cr", "Cr", "Cr", "Cr", "Cr", "Cr", "Cr", "Cr", "Cr", "Cr", "Cr", "Cr", "Cr", "Cr", "Cr", "Cr", "Cr", "Cr", "O", "O", "O", "O", "O", "O", "O", "O", "O", "Ga", "Ga", "Ga", "Ga", "Ga", "Ga", "O", "O", "O", "O", "O", "O", "O", "O", "O", "Ga", "Ga", "Ga", "Ga", "Ga", "Ga", "O", "O", "O", "O", "O", "O", "O", "O", "O", "Ga", "Ga", "Ga", "Ga", "Ga", "Ga", "O", "O", "O", "O", "O", "O", "O", "O", "O", "Ga", "Ga", "Ga", "Ga", "Ga", "Ga", "O", "O", "O", "O", "O", "O", "O", "O", "O", "Ga", "Ga", "Ga", "Ga", "Ga", "Ga", "O", "O", "O", "O", "O", "O", "O", "O", "O", "Ga", "Ga", "Ga", "Ga", "Ga", "Ga", "O", "O", "O", "O", "O", "O", "O", "O", "O", "Ga", "Ga", "Ga", "Ga", "Ga", "Ga", "O", "O", "O", "O", "O", "O", "O", "O", "O", "Ga", "Ga", "Ga", "Ga", "Ga", "Ga", "O", "O", "O", "O", "O", "O", "O", "O", "O", "Ga", "Ga", "Ga", "Ga", "Ga", "Ga", "O", "O", "O", "O", "O", "O", "O", "O", "O", "Cr", "Cr", "Cr", "Cr", "Cr", "Cr", "Cr", "Cr", "Cr", "Cr", "Cr", "Cr", "Cr", "Cr", "Cr", "Cr", "Cr", "Cr", "Cr", "Cr", "Cr", "Cr", "Cr", "Cr", "Cr", "Cr", "Cr", "Cr", "Cr", "Cr", "Cr", "Cr", "Cr", "Cr", "Cr", "Cr", "Cr", "Cr", "Cr", "Cr", "Cr", "Cr", "Cr", "Cr", "Cr", "Cr", "Cr", "Cr", "Cr", "Cr", "Cr", "Cr", "Cr", "Cr", "Cr", "Cr", "Cr", "Cr", "Cr", "Cr"], "cartesian_positions_angstrom": [[2.443, 8.211, -12.704], [2.497, 1.745, -12.716], [0.767, 12.517, -12.714], [-0.036, 1.752, -12.709], [-1.672, 12.516, -12.708], [0.797, 6.062, -12.678], [4.152, 3.875, -12.674], [3.29, 6.052, -12.643], [-0.897, 10.397, -12.646], [-0.038, 8.221, -12.633], [1.688, 3.885, -12.636], [1.572, 10.38, -12.64], [4.137, 0.674, -10.834], [1.62, 0.621, -10.819], [2.345, 11.484, -10.796], [0.935, 2.79, -10.739], [2.563, 5.036, -10.73], [-0.886, 7.157, -10.696], [0.708, 9.303, -10.708], [0.076, 4.962, -10.667], [-1.782, 9.246, -10.648], [1.653, 7.129, -10.552], [3.33, 2.75, -10.417], [0.076, 11.54, -10.272], [3.812, 4.419, -9.278], [-0.638, 9.918, -9.228], [1.364, 5.563, -9.2], [1.772, 8.691, -9.17], [1.84, 2.749, -9.033], [4.056, 1.385, -9.02], [1.734, 0.013, -8.984], [1.794, 11.387, -8.931], [-0.724, 7.093, -8.834], [0.036, -0.002, -8.075], [0.026, 8.602, -8.015], [2.357, 4.284, -8.007], [2.517, 1.381, -7.711], [-0.091, 5.795, -7.618], [2.452, 10.095, -7.613], [0.823, 4.329, -6.842], [3.177, 5.607, -6.773], [-1.559, 8.677, -6.781], [0.762, 9.922, -6.746], [0.789, 1.306, -6.77], [3.2, 2.983, -6.754], [-1.704, 11.592, -6.758], [0.762, 7.297, -6.73], [0.999, 12.949, -6.735], [2.487, 7.204, -5.91], [0.006, 11.52, -5.906], [-0.028, 2.847, -5.937], [2.51, 4.301, -5.232], [0.005, 8.641, -5.242], [4.983, 0.0, -5.285], [-0.741, 4.192, -4.509], [1.728, 5.876, -4.515], [-0.985, 7.183, -4.533], [1.746, 8.499, -4.502], [-0.758, 10.199, -4.501], [1.514, 11.497, -4.515], [-0.755, 12.82, -4.508], [4.224, 1.576, -4.511], [1.501, 2.874, -4.525], [0.0, 5.755, -3.657], [2.492, 10.072, -3.657], [2.492, 1.439, -3.657], [2.492, 7.194, -3.064], [0.0, 11.511, -3.064], [0.0, 2.878, -3.064], [3.249, 8.761, -2.24], [0.757, 7.066, -2.24], [3.471, 5.755, -2.24], [3.249, 0.128, -2.24], [-1.736, 11.382, -2.24], [0.979, 10.072, -2.24], [0.757, 4.445, -2.24], [3.249, 2.75, -2.24], [0.979, 1.439, -2.24], [0.0, 8.633, -1.417], [0.0, 0.0, -1.417], [2.492, 4.316, -1.417], [0.0, 5.755, -0.823], [2.492, 10.072, -0.823], [2.492, 1.439, -0.823], [1.736, 5.627, 0.0], [-0.757, 7.322, 0.0], [1.513, 8.633, 0.0], [-0.757, 9.944, 0.0], [1.736, 11.639, 0.0], [-0.979, 12.95, 0.0], [4.228, 1.311, 0.0], [1.736, 3.006, 0.0], [4.005, 4.316, 0.0], [2.492, 7.194, 0.823], [0.0, 11.511, 0.823], [0.0, 2.878, 0.823], [0.0, 8.633, 1.417], [2.492, 12.95, 1.417], [2.492, 4.316, 1.417], [0.757, 10.2, 2.24], [3.249, 8.505, 2.24], [0.979, 7.194, 2.24], [0.757, 1.567, 2.24], [0.757, 12.821, 2.24], [-1.513, 11.511, 2.24], [3.249, 5.884, 2.24], [0.757, 4.188, 2.24], [3.471, 2.878, 2.24], [2.492, 10.072, 3.064], [2.492, 1.439, 3.064], [0.0, 5.755, 3.064], [2.492, 7.194, 3.657], [0.0, 11.511, 3.657], [0.0, 2.878, 3.657], [-0.761, 7.066, 4.512], [1.745, 8.754, 4.521], [-0.977, 10.077, 4.517], [1.729, 11.378, 4.513], [1.739, 0.127, 4.508], [4.006, 1.446, 4.509], [1.727, 2.752, 4.512], [-0.747, 4.442, 4.518], [1.517, 5.761, 4.518], [0.003, 8.637, 5.306], [2.49, 12.947, 5.293], [2.495, 4.316, 5.291], [2.498, 10.075, 5.904], [2.489, 1.433, 5.887], [-0.003, 5.762, 5.892], [0.76, 1.31, 6.747], [3.236, 3.01, 6.744], [-1.733, 11.642, 6.755], [0.739, 7.321, 6.763], [0.764, 9.936, 6.764], [3.472, 0.014, 6.758], [3.259, 5.637, 6.767], [-1.496, 8.64, 6.78], [0.986, 4.332, 6.782], [2.472, 7.211, 7.474], [-0.006, 2.872, 7.474], [0.005, 11.512, 7.529], [2.489, 12.942, 8.142], [2.499, 4.308, 8.144], [0.03, 8.667, 8.184], [1.497, 11.518, 8.984], [-0.759, 4.213, 8.975], [1.787, 8.532, 9.009], [-0.785, 12.87, 9.003], [4.229, 1.592, 8.991], [-0.789, 10.21, 9.021], [1.815, 5.909, 9.021], [1.567, 2.839, 9.035], [-0.815, 7.186, 9.101], [2.54, 1.417, 9.843], [0.096, 5.714, 9.848], [2.468, 10.136, 9.956], [2.63, 7.233, 10.254], [-0.02, 2.913, 10.254], [-0.038, 11.519, 10.318], [0.723, 4.425, 11.082], [3.185, 0.132, 11.178], [-1.733, 11.507, 11.232], [0.928, 10.137, 11.271], [3.143, 8.768, 11.287], [3.214, 2.832, 11.426], [3.619, 5.957, 11.459], [0.632, 1.607, 11.483], [1.178, 7.104, 11.537], [2.416, 12.933, 12.522], [1.655, 8.773, 12.67], [3.331, 4.391, 12.798], [1.789, 2.268, 12.894], [-0.074, 6.555, 12.916], [4.28, 2.226, 12.957], [0.876, 4.38, 12.944], [2.425, 6.489, 12.984], [-0.936, 8.734, 12.991], [2.641, 0.048, 13.048], [-1.617, 10.906, 13.069], [0.849, 10.849, 13.079], [3.411, 1.148, 14.892], [0.038, 3.304, 14.887], [3.299, 7.638, 14.892], [0.894, 1.127, 14.897], [1.691, 5.472, 14.899], [0.831, 7.648, 14.924], [-0.801, 5.461, 14.934], [0.034, 9.774, 14.959], [-0.816, 11.957, 14.964], [1.724, 11.959, 14.964], [2.486, 9.779, 14.968], [2.536, 3.314, 14.95], [0.016, 6.544, 16.944], [2.51, 6.543, 16.956], [1.685, 8.696, 16.973], [0.856, 10.864, 17.001], [2.529, 0.071, 16.985], [1.7, 2.225, 16.95], [0.858, 4.384, 16.966], [-0.816, 8.706, 16.976], [-1.634, 10.861, 16.998], [0.031, 0.076, 16.987], [4.199, 2.224, 16.962], [3.354, 4.381, 16.943], [0.856, 7.622, 18.989], [3.352, 7.618, 18.988], [2.52, 9.782, 19.014], [1.694, 11.938, 19.018], [3.35, 1.149, 19.011], [2.521, 3.302, 18.995], [1.687, 5.458, 18.977], [0.029, 9.777, 19.014], [-0.802, 11.942, 19.026], [0.858, 1.148, 19.006], [0.029, 3.301, 18.991], [-0.807, 5.461, 18.985], [1.703, 8.695, 21.023], [-0.798, 8.703, 21.03], [-1.624, 10.858, 21.047], [0.025, 0.07, 21.061], [4.164, 2.227, 21.037], [3.348, 4.374, 21.014], [2.52, 6.539, 21.002], [0.871, 10.855, 21.059], [2.521, 0.066, 21.035], [1.678, 2.226, 21.053], [0.85, 4.379, 21.015], [0.031, 6.534, 21.003]]}, "structure_relaxed_in_r2scan": {"lattice_angstrom": [[4.984, 0.0, 0.0], [-2.492, 12.95, 0.0], [0.911, 5.884, 35.77]], "species": ["Cr", "Cr", "Cr", "Cr", "Cr", "Cr", "Cr", "Cr", "Cr", "Cr", "Cr", "Cr", "Cr", "Cr", "Cr", "Cr", "Cr", "Cr", "Cr", "Cr", "Cr", "Cr", "Cr", "Cr", "O", "O", "O", "O", "O", "O", "O", "O", "O", "Ga", "Ga", "Ga", "Ga", "Ga", "Ga", "O", "O", "O", "O", "O", "O", "O", "O", "O", "Ga", "Ga", "Ga", "Ga", "Ga", "Ga", "O", "O", "O", "O", "O", "O", "O", "O", "O", "Ga", "Ga", "Ga", "Ga", "Ga", "Ga", "O", "O", "O", "O", "O", "O", "O", "O", "O", "Ga", "Ga", "Ga", "Ga", "Ga", "Ga", "O", "O", "O", "O", "O", "O", "O", "O", "O", "Ga", "Ga", "Ga", "Ga", "Ga", "Ga", "O", "O", "O", "O", "O", "O", "O", "O", "O", "Ga", "Ga", "Ga", "Ga", "Ga", "Ga", "O", "O", "O", "O", "O", "O", "O", "O", "O", "Ga", "Ga", "Ga", "Ga", "Ga", "Ga", "O", "O", "O", "O", "O", "O", "O", "O", "O", "Ga", "Ga", "Ga", "Ga", "Ga", "Ga", "O", "O", "O", "O", "O", "O", "O", "O", "O", "Ga", "Ga", "Ga", "Ga", "Ga", "Ga", "O", "O", "O", "O", "O", "O", "O", "O", "O", "Cr", "Cr", "Cr", "Cr", "Cr", "Cr", "Cr", "Cr", "Cr", "Cr", "Cr", "Cr", "Cr", "Cr", "Cr", "Cr", "Cr", "Cr", "Cr", "Cr", "Cr", "Cr", "Cr", "Cr", "Cr", "Cr", "Cr", "Cr", "Cr", "Cr", "Cr", "Cr", "Cr", "Cr", "Cr", "Cr", "Cr", "Cr", "Cr", "Cr", "Cr", "Cr", "Cr", "Cr", "Cr", "Cr", "Cr", "Cr", "Cr", "Cr", "Cr", "Cr", "Cr", "Cr", "Cr", "Cr", "Cr", "Cr", "Cr", "Cr"], "cartesian_positions_angstrom": [[2.424, 8.21, -12.691], [2.471, 1.734, -12.724], [0.756, 12.51, -12.735], [-0.052, 1.75, -12.718], [-1.701, 12.512, -12.74], [0.788, 6.05, -12.658], [4.137, 3.869, -12.675], [3.269, 6.053, -12.632], [-0.915, 10.399, -12.648], [-0.05, 8.21, -12.636], [1.682, 3.864, -12.627], [1.552, 10.381, -12.651], [4.131, 0.701, -10.809], [1.624, 0.565, -10.804], [2.319, 11.508, -10.783], [0.915, 2.776, -10.698], [2.543, 5.024, -10.708], [-0.908, 7.169, -10.694], [0.706, 9.318, -10.694], [0.061, 4.906, -10.657], [-1.756, 9.293, -10.648], [1.64, 7.152, -10.522], [3.315, 2.753, -10.396], [0.083, 11.562, -10.225], [3.79, 4.412, -9.249], [-0.633, 9.937, -9.207], [1.337, 5.567, -9.196], [1.762, 8.69, -9.139], [1.832, 2.742, -8.987], [4.057, 1.404, -8.963], [1.738, 0.009, -8.917], [1.81, 11.396, -8.89], [-0.725, 7.109, -8.822], [0.04, 0.011, -8.068], [0.052, 8.606, -8.015], [2.343, 4.285, -7.995], [2.517, 1.375, -7.705], [-0.098, 5.792, -7.641], [2.47, 10.095, -7.623], [0.827, 4.343, -6.798], [3.179, 5.609, -6.744], [-1.544, 8.68, -6.745], [0.777, 9.919, -6.714], [0.792, 1.304, -6.71], [3.193, 2.995, -6.703], [-1.709, 11.586, -6.698], [0.757, 7.292, -6.695], [1.001, 12.955, -6.684], [2.49, 7.208, -5.918], [0.015, 11.518, -5.912], [-0.032, 2.847, -5.941], [2.509, 4.301, -5.244], [0.004, 8.64, -5.26], [4.99, -0.002, -5.292], [-0.75, 4.193, -4.474], [1.734, 5.873, -4.481], [-0.986, 7.189, -4.501], [1.74, 8.495, -4.471], [-0.75, 10.192, -4.464], [1.514, 11.503, -4.476], [-0.757, 12.816, -4.466], [4.23, 1.575, -4.473], [1.5, 2.885, -4.484], [0.0, 5.755, -3.657], [2.492, 10.072, -3.657], [2.492, 1.439, -3.657], [2.492, 7.194, -3.064], [0.0, 11.511, -3.064], [0.0, 2.878, -3.064], [3.249, 8.761, -2.24], [0.757, 7.066, -2.24], [3.471, 5.755, -2.24], [3.249, 0.128, -2.24], [-1.736, 11.382, -2.24], [0.979, 10.072, -2.24], [0.757, 4.445, -2.24], [3.249, 2.75, -2.24], [0.979, 1.439, -2.24], [0.0, 8.633, -1.417], [0.0, 0.0, -1.417], [2.492, 4.316, -1.417], [0.0, 5.755, -0.823], [2.492, 10.072, -0.823], [2.492, 1.439, -0.823], [1.736, 5.627, 0.0], [-0.757, 7.322, 0.0], [1.513, 8.633, 0.0], [-0.757, 9.944, 0.0], [1.736, 11.639, 0.0], [-0.979, 12.95, 0.0], [4.228, 1.311, 0.0], [1.736, 3.006, 0.0], [4.005, 4.316, 0.0], [2.492, 7.194, 0.823], [0.0, 11.511, 0.823], [0.0, 2.878, 0.823], [0.0, 8.633, 1.417], [2.492, 12.95, 1.417], [2.492, 4.316, 1.417], [0.757, 10.2, 2.24], [3.249, 8.505, 2.24], [0.979, 7.194, 2.24], [0.757, 1.567, 2.24], [0.757, 12.821, 2.24], [-1.513, 11.511, 2.24], [3.249, 5.884, 2.24], [0.757, 4.188, 2.24], [3.471, 2.878, 2.24], [2.492, 10.072, 3.064], [2.492, 1.439, 3.064], [0.0, 5.755, 3.064], [2.492, 7.194, 3.657], [0.0, 11.511, 3.657], [0.0, 2.878, 3.657], [-0.756, 7.067, 4.48], [1.738, 8.758, 4.487], [-0.98, 10.071, 4.483], [1.733, 11.381, 4.479], [1.732, 0.133, 4.476], [4.001, 1.442, 4.477], [1.732, 2.757, 4.483], [-0.753, 4.446, 4.489], [1.514, 5.754, 4.486], [0.001, 8.637, 5.316], [2.486, 12.948, 5.305], [2.493, 4.319, 5.308], [2.496, 10.074, 5.911], [2.483, 1.437, 5.896], [-0.005, 5.76, 5.9], [0.743, 1.321, 6.706], [3.238, 3.015, 6.714], [-1.736, 11.649, 6.71], [0.747, 7.321, 6.721], [0.754, 9.94, 6.72], [3.467, 0.009, 6.716], [3.247, 5.641, 6.727], [-1.499, 8.628, 6.735], [0.982, 4.326, 6.748], [2.472, 7.211, 7.491], [-0.01, 2.874, 7.502], [-0.006, 11.517, 7.539], [2.476, 12.948, 8.156], [2.489, 4.306, 8.162], [0.03, 8.667, 8.191], [1.49, 11.511, 8.929], [-0.762, 4.22, 8.941], [1.79, 8.52, 8.95], [-0.785, 12.878, 8.942], [4.205, 1.596, 8.958], [-0.794, 10.212, 8.957], [1.802, 5.906, 8.991], [1.54, 2.833, 8.99], [-0.831, 7.171, 9.046], [2.512, 1.42, 9.867], [0.092, 5.721, 9.884], [2.465, 10.142, 9.952], [2.638, 7.23, 10.243], [-0.054, 2.909, 10.26], [-0.042, 11.505, 10.315], [0.721, 4.408, 11.067], [3.17, 0.122, 11.136], [-1.741, 11.508, 11.163], [0.926, 10.113, 11.21], [3.15, 8.774, 11.232], [3.219, 2.826, 11.385], [3.644, 5.949, 11.443], [0.629, 1.579, 11.454], [1.192, 7.107, 11.498], [2.405, 12.905, 12.472], [1.668, 8.765, 12.643], [3.342, 4.365, 12.768], [1.752, 2.225, 12.894], [-0.064, 6.608, 12.904], [4.275, 2.2, 12.941], [0.902, 4.349, 12.941], [2.438, 6.493, 12.956], [-0.92, 8.742, 12.945], [2.661, 0.01, 13.029], [-1.628, 10.95, 13.051], [0.85, 10.817, 13.056], [3.428, 1.137, 14.898], [0.046, 3.308, 14.884], [3.297, 7.652, 14.874], [0.91, 1.118, 14.896], [1.71, 5.464, 14.879], [0.842, 7.648, 14.921], [-0.793, 5.466, 14.907], [0.047, 9.767, 14.965], [-0.796, 11.955, 14.987], [1.731, 11.957, 14.982], [2.508, 9.783, 14.972], [2.555, 3.307, 14.938], [0.029, 6.54, 16.918], [2.524, 6.541, 16.947], [1.693, 8.699, 16.967], [0.866, 10.867, 17.001], [2.537, 0.071, 16.999], [1.71, 2.225, 16.938], [0.867, 4.386, 16.968], [-0.803, 8.706, 16.992], [-1.62, 10.854, 16.992], [0.043, 0.071, 16.997], [4.211, 2.223, 16.96], [3.361, 4.379, 16.937], [0.87, 7.622, 19.004], [3.363, 7.613, 18.99], [2.526, 9.789, 19.029], [1.707, 11.936, 19.025], [3.354, 1.155, 19.028], [2.531, 3.299, 18.995], [1.689, 5.46, 18.975], [0.034, 9.779, 19.015], [-0.785, 11.941, 19.044], [0.865, 1.153, 19.024], [0.042, 3.297, 18.991], [-0.802, 5.465, 18.995], [1.708, 8.695, 21.027], [-0.788, 8.702, 21.052], [-1.62, 10.86, 21.072], [0.036, 0.072, 21.082], [4.17, 2.228, 21.059], [3.354, 4.38, 21.021], [2.525, 6.548, 21.026], [0.876, 10.861, 21.101], [2.53, 0.066, 21.051], [1.687, 2.227, 21.08], [0.86, 4.381, 21.019], [0.039, 6.535, 21.017]]}}, {"contact_face": "(310)", "contact_strains_percent": [5.7, -3.5], "area_angstrom2": 64.5, "formula": "Cr72Ga51O81", "electron_barrier_eV": 0.35, "hole_barrier_eV": 4.27, "interface_energy_J_per_m2": 1.52, "rough_electron_barriers_at_the_semiconductors_upper_and_lower_faces_from_the_field_in_its_middle_eV": [0.25, 0.46], "k_mesh": [4, 4, 1], "largest_force_eV_per_angstrom": 0.118, "relaxation_settled": true, "thickest_mixed_layer_angstrom": 0.1, "contact_atoms": 72, "contact_atoms_over_3.6_angstrom_from_the_semiconductors": 41, "structure_from_the_learned_potential": {"lattice_angstrom": [[0.0, 8.633, 0.0], [-7.476, -4.317, 0.0], [-0.87, -4.662, 32.982]], "species": ["Cr", "Cr", "Cr", "Cr", "Cr", "Cr", "Cr", "Cr", "Cr", "Cr", "Cr", "Cr", "Cr", "Cr", "Cr", "Cr", "Cr", "Cr", "Cr", "Cr", "Cr", "Ga", "Cr", "Ga", "Ga", "O", "O", "O", "O", "O", "O", "O", "O", "O", "Ga", "Ga", "Ga", "Ga", "Ga", "Ga", "O", "O", "O", "O", "O", "O", "O", "O", "O", "Ga", "Ga", "Ga", "Ga", "Ga", "Ga", "O", "O", "O", "O", "O", "O", "O", "O", "O", "Ga", "Ga", "Ga", "Ga", "Ga", "Ga", "O", "O", "O", "O", "O", "O", "O", "O", "O", "Ga", "Ga", "Ga", "Ga", "Ga", "Ga", "O", "O", "O", "O", "O", "O", "O", "O", "O", "Ga", "Ga", "Ga", "Ga", "Ga", "Ga", "O", "O", "O", "O", "O", "O", "O", "O", "O", "Ga", "Ga", "Ga", "Ga", "Ga", "Ga", "O", "O", "O", "O", "O", "O", "O", "O", "O", "Ga", "Ga", "Ga", "Ga", "Ga", "Ga", "O", "O", "O", "O", "O", "O", "O", "O", "O", "Ga", "Ga", "Ga", "Ga", "Ga", "Ga", "O", "O", "O", "O", "O", "O", "O", "O", "O", "Cr", "Cr", "Cr", "Cr", "Cr", "Cr", "Cr", "Cr", "Cr", "Cr", "Cr", "Cr", "Cr", "Cr", "Cr", "Cr", "Cr", "Cr", "Cr", "Cr", "Cr", "Cr", "Cr", "Cr", "Cr", "Cr", "Cr", "Cr", "Cr", "Cr", "Cr", "Cr", "Cr", "Cr", "Cr", "Cr", "Cr", "Cr", "Cr", "Cr", "Cr", "Cr", "Cr", "Cr", "Cr", "Cr", "Cr", "Cr", "Cr", "Cr"], "cartesian_positions_angstrom": [[-2.03, 5.25, -13.878], [-3.527, 2.653, -13.865], [-0.508, 7.852, -13.848], [-6.486, -2.51, -13.825], [-4.992, 0.046, -13.78], [-7.283, 1.342, -12.97], [-2.78, 0.563, -12.918], [-4.296, -2.082, -12.893], [-1.26, 3.111, -12.866], [-5.767, 3.996, -12.818], [-1.985, 7.046, -12.14], [-3.561, 4.308, -12.1], [-5.034, 1.799, -12.03], [-0.533, 0.913, -12.019], [-6.43, -0.849, -11.962], [-1.23, 4.876, -11.277], [-2.915, 2.407, -11.172], [-7.428, 3.017, -11.134], [-5.906, -3.112, -11.078], [-4.143, -0.103, -10.962], [-6.648, 0.89, -10.467], [-3.379, 6.137, -10.449], [-1.912, 0.042, -10.332], [-0.553, 2.684, -10.185], [-5.048, 3.085, -9.862], [-5.707, -0.926, -9.92], [-0.657, 7.481, -9.32], [-0.826, 4.504, -9.246], [-5.794, 4.708, -9.097], [-3.255, 2.883, -9.091], [-3.437, 0.193, -9.091], [-1.052, 1.443, -8.894], [-5.934, 1.602, -8.766], [-3.434, 5.83, -8.683], [-2.427, 4.347, -8.13], [-4.996, 0.054, -8.065], [-7.444, -4.213, -8.082], [-2.553, 1.496, -7.664], [-7.441, 1.513, -7.571], [-4.907, 5.685, -7.51], [-6.542, -0.024, -6.846], [-6.667, -2.933, -6.789], [-1.738, 3.041, -6.784], [-1.548, 0.034, -6.778], [-4.289, -1.282, -6.758], [-1.655, 5.676, -6.786], [-6.728, 3.088, -6.742], [-4.209, 1.325, -6.715], [-3.995, 4.266, -6.698], [-0.01, 2.894, -5.914], [-2.485, -1.415, -5.942], [-4.991, 2.868, -5.87], [-4.967, -0.014, -5.263], [-7.498, -4.318, -5.274], [-2.5, 4.302, -5.285], [-3.234, -0.134, -4.503], [-0.764, 1.579, -4.529], [-3.473, 2.868, -4.481], [-5.751, 4.193, -4.499], [-3.256, 5.893, -4.545], [-5.97, -1.438, -4.507], [-0.754, 4.194, -4.52], [-5.759, 1.557, -4.532], [-0.983, 7.187, -4.505], [-2.492, 1.439, -3.657], [-4.984, -2.878, -3.657], [0.0, 5.755, -3.657], [0.0, 2.878, -3.064], [-2.492, -1.439, -3.064], [-4.984, 2.878, -3.064], [-6.72, 0.128, -2.24], [-1.736, 2.75, -2.24], [-6.498, -2.878, -2.24], [-1.736, 0.128, -2.24], [-4.228, -1.567, -2.24], [-1.513, 5.755, -2.24], [-4.228, 4.445, -2.24], [-6.72, 2.75, -2.24], [-4.005, 1.439, -2.24], [-4.984, 0.0, -1.417], [-7.476, -4.316, -1.417], [-2.492, 4.316, -1.417], [-2.492, 1.439, -0.823], [-4.984, 5.755, -0.823], [-7.476, 1.439, -0.823], [-0.757, 1.311, 0.0], [-5.741, -1.311, 0.0], [-0.979, 4.316, 0.0], [-3.249, 5.627, 0.0], [-0.757, 7.322, 0.0], [-3.471, 0.0, 0.0], [-5.741, 1.311, 0.0], [-3.249, 3.006, 0.0], [-5.963, 4.316, 0.0], [0.0, 2.878, 0.823], [-2.492, -1.439, 0.823], [-4.984, 2.878, 0.823], [-4.984, 0.0, 1.417], [-7.476, -4.316, 1.417], [-2.492, 4.316, 1.417], [-4.228, 1.567, 2.24], [-6.72, -0.128, 2.24], [-4.005, -1.439, 2.24], [-6.72, -2.75, 2.24], [-1.736, -0.128, 2.24], [-6.498, 2.878, 2.24], [-1.736, 5.884, 2.24], [-4.228, 4.188, 2.24], [-1.513, 2.878, 2.24], [-2.492, 1.439, 3.064], [-4.984, -2.878, 3.064], [0.0, 5.755, 3.064], [0.0, 2.878, 3.657], [-2.492, -1.439, 3.657], [-4.984, 2.878, 3.657], [-5.744, -1.579, 4.512], [-3.244, 0.127, 4.535], [-5.943, 1.439, 4.511], [-0.762, 7.06, 4.493], [-5.73, 4.446, 4.528], [-0.98, 1.441, 4.498], [-3.252, 2.75, 4.516], [-0.742, 4.447, 4.512], [-3.48, 5.76, 4.511], [-4.982, -0.02, 5.286], [-7.48, -4.321, 5.266], [-2.491, 4.324, 5.26], [-2.476, 1.481, 5.906], [-4.996, -2.889, 5.933], [0.015, 5.747, 5.889], [-6.738, 3.002, 6.695], [-1.757, 5.652, 6.712], [-1.512, 0.03, 6.738], [-6.435, 0.022, 6.747], [-1.68, 3.007, 6.754], [-6.74, -2.935, 6.784], [-3.989, 4.29, 6.792], [-4.207, -1.348, 6.793], [-4.151, 1.345, 6.852], [-2.43, 7.219, 7.533], [-5.052, 2.87, 7.59], [-7.418, -1.378, 7.65], [-2.444, 4.336, 8.033], [-0.053, 0.028, 8.085], [-4.937, 0.021, 8.126], [-5.766, 4.245, 8.754], [-0.702, 4.272, 8.881], [-0.897, 7.127, 8.921], [-5.571, 1.562, 9.047], [-3.261, -0.471, 9.057], [-0.83, 1.457, 9.143], [-5.894, -1.276, 9.172], [-3.074, 3.032, 9.328], [-3.026, 5.627, 9.406], [-7.354, 1.483, 10.131], [-2.624, 1.097, 10.194], [-4.442, -2.03, 10.217], [-1.32, 3.105, 10.332], [-5.788, 4.003, 10.504], [-2.072, 7.164, 10.519], [-3.525, 4.334, 10.871], [-5.152, 1.769, 10.996], [-6.502, -0.757, 11.019], [-0.53, 1.053, 11.084], [-4.281, -0.346, 11.868], [-1.271, 4.893, 11.913], [-7.322, 3.138, 11.928], [-5.728, -2.892, 11.954], [-2.821, 2.246, 12.042], [-2.057, 0.098, 12.739], [-6.53, 0.981, 12.763], [-3.496, 6.168, 12.771], [-0.525, 2.708, 12.836], [-5.023, 3.533, 12.892], [-7.285, -3.769, 13.74], [-1.325, 6.592, 13.667], [-5.777, -1.16, 13.715], [-4.303, 1.407, 13.727], [-2.81, 4.032, 13.704], [-5.058, 5.307, 14.635], [-6.562, 2.716, 14.625], [-3.553, -0.742, 14.59], [-2.064, 1.85, 14.654], [-0.575, 4.443, 14.633], [-2.834, 5.738, 15.513], [-4.329, 3.154, 15.545], [-1.337, -0.3, 15.516], [-7.32, -2.027, 15.542], [-5.825, 0.562, 15.516], [-0.606, 6.182, 16.425], [-2.101, 3.592, 16.432], [-6.579, 4.452, 16.462], [-5.09, -1.589, 16.428], [-3.591, 1.006, 16.425], [-5.848, 2.298, 17.358], [-7.333, -0.282, 17.367], [-4.354, 4.89, 17.344], [-2.851, -1.158, 17.346], [-1.358, 1.431, 17.334], [-3.628, 2.747, 18.232], [-5.115, 0.158, 18.232], [-2.115, 5.339, 18.258], [-0.611, 7.905, 18.269], [-6.61, -2.451, 18.256]]}, "structure_relaxed_in_r2scan": {"lattice_angstrom": [[0.0, 8.633, 0.0], [-7.476, -4.317, 0.0], [-0.925, -4.565, 32.843]], "species": ["Cr", "Cr", "Cr", "Cr", "Cr", "Cr", "Cr", "Cr", "Cr", "Cr", "Cr", "Cr", "Cr", "Cr", "Cr", "Cr", "Cr", "Cr", "Cr", "Cr", "Cr", "Ga", "Cr", "Ga", "Ga", "O", "O", "O", "O", "O", "O", "O", "O", "O", "Ga", "Ga", "Ga", "Ga", "Ga", "Ga", "O", "O", "O", "O", "O", "O", "O", "O", "O", "Ga", "Ga", "Ga", "Ga", "Ga", "Ga", "O", "O", "O", "O", "O", "O", "O", "O", "O", "Ga", "Ga", "Ga", "Ga", "Ga", "Ga", "O", "O", "O", "O", "O", "O", "O", "O", "O", "Ga", "Ga", "Ga", "Ga", "Ga", "Ga", "O", "O", "O", "O", "O", "O", "O", "O", "O", "Ga", "Ga", "Ga", "Ga", "Ga", "Ga", "O", "O", "O", "O", "O", "O", "O", "O", "O", "Ga", "Ga", "Ga", "Ga", "Ga", "Ga", "O", "O", "O", "O", "O", "O", "O", "O", "O", "Ga", "Ga", "Ga", "Ga", "Ga", "Ga", "O", "O", "O", "O", "O", "O", "O", "O", "O", "Ga", "Ga", "Ga", "Ga", "Ga", "Ga", "O", "O", "O", "O", "O", "O", "O", "O", "O", "Cr", "Cr", "Cr", "Cr", "Cr", "Cr", "Cr", "Cr", "Cr", "Cr", "Cr", "Cr", "Cr", "Cr", "Cr", "Cr", "Cr", "Cr", "Cr", "Cr", "Cr", "Cr", "Cr", "Cr", "Cr", "Cr", "Cr", "Cr", "Cr", "Cr", "Cr", "Cr", "Cr", "Cr", "Cr", "Cr", "Cr", "Cr", "Cr", "Cr", "Cr", "Cr", "Cr", "Cr", "Cr", "Cr", "Cr", "Cr", "Cr", "Cr"], "cartesian_positions_angstrom": [[-1.999, 5.222, -13.85], [-3.498, 2.645, -13.832], [-0.487, 7.821, -13.838], [-6.459, -2.539, -13.802], [-4.952, 0.017, -13.728], [-7.256, 1.326, -12.957], [-2.748, 0.549, -12.914], [-4.268, -2.091, -12.874], [-1.232, 3.088, -12.843], [-5.758, 3.948, -12.833], [-1.97, 7.032, -12.099], [-3.548, 4.309, -12.11], [-5.036, 1.784, -12.023], [-0.498, 0.901, -12.044], [-6.421, -0.858, -11.912], [-1.198, 4.873, -11.235], [-2.889, 2.312, -11.17], [-7.424, 3.02, -11.097], [-5.883, -3.126, -11.102], [-4.094, -0.154, -10.902], [-6.587, 0.918, -10.441], [-3.379, 6.052, -10.438], [-1.916, 0.047, -10.321], [-0.583, 2.616, -10.218], [-4.978, 3.09, -9.854], [-5.647, -0.807, -9.836], [-0.622, 7.476, -9.267], [-0.787, 4.572, -9.173], [-5.767, 4.722, -9.082], [-3.241, 2.869, -9.001], [-3.39, 0.177, -9.014], [-1.033, 1.444, -8.849], [-5.893, 1.616, -8.737], [-3.4, 5.829, -8.651], [-2.398, 4.34, -8.114], [-4.998, 0.048, -8.055], [-7.412, -4.199, -8.068], [-2.557, 1.488, -7.657], [-7.471, 1.526, -7.641], [-4.887, 5.68, -7.508], [-6.539, 0.002, -6.802], [-6.65, -2.933, -6.753], [-1.735, 3.04, -6.736], [-1.536, 0.042, -6.723], [-4.286, -1.293, -6.718], [-1.652, 5.67, -6.727], [-6.736, 3.078, -6.717], [-4.204, 1.314, -6.664], [-4.001, 4.273, -6.65], [-0.002, 2.904, -5.918], [-2.484, -1.416, -5.944], [-5.001, 2.864, -5.873], [-4.97, -0.007, -5.273], [-7.505, -4.319, -5.28], [-2.496, 4.305, -5.285], [-3.244, -0.137, -4.47], [-0.755, 1.58, -4.496], [-3.473, 2.876, -4.449], [-5.761, 4.191, -4.468], [-3.252, 5.89, -4.506], [-5.968, -1.429, -4.477], [-0.755, 4.19, -4.483], [-5.753, 1.561, -4.493], [-0.983, 7.194, -4.469], [-2.492, 1.439, -3.657], [-4.984, -2.878, -3.657], [0.0, 5.755, -3.657], [0.0, 2.878, -3.064], [-2.492, -1.439, -3.064], [-4.984, 2.878, -3.064], [-6.72, 0.128, -2.24], [-1.736, 2.75, -2.24], [-6.498, -2.878, -2.24], [-1.736, 0.128, -2.24], [-4.228, -1.567, -2.24], [-1.513, 5.755, -2.24], [-4.228, 4.445, -2.24], [-6.72, 2.75, -2.24], [-4.005, 1.439, -2.24], [-4.984, 0.0, -1.417], [-7.476, -4.316, -1.417], [-2.492, 4.316, -1.417], [-2.492, 1.439, -0.823], [-4.984, 5.755, -0.823], [-7.476, 1.439, -0.823], [-0.757, 1.311, 0.0], [-5.741, -1.311, 0.0], [-0.979, 4.316, 0.0], [-3.249, 5.627, 0.0], [-0.757, 7.322, 0.0], [-3.471, 0.0, 0.0], [-5.741, 1.311, 0.0], [-3.249, 3.006, 0.0], [-5.963, 4.316, 0.0], [0.0, 2.878, 0.823], [-2.492, -1.439, 0.823], [-4.984, 2.878, 0.823], [-4.984, 0.0, 1.417], [-7.476, -4.316, 1.417], [-2.492, 4.316, 1.417], [-4.228, 1.567, 2.24], [-6.72, -0.128, 2.24], [-4.005, -1.439, 2.24], [-6.72, -2.75, 2.24], [-1.736, -0.128, 2.24], [-6.498, 2.878, 2.24], [-1.736, 5.884, 2.24], [-4.228, 4.188, 2.24], [-1.513, 2.878, 2.24], [-2.492, 1.439, 3.064], [-4.984, -2.878, 3.064], [0.0, 5.755, 3.064], [0.0, 2.878, 3.657], [-2.492, -1.439, 3.657], [-4.984, 2.878, 3.657], [-5.74, -1.577, 4.482], [-3.248, 0.126, 4.498], [-5.946, 1.429, 4.478], [-0.76, 7.059, 4.464], [-5.734, 4.445, 4.498], [-0.979, 1.432, 4.472], [-3.247, 2.747, 4.482], [-0.751, 4.444, 4.484], [-3.478, 5.75, 4.482], [-4.98, -0.021, 5.291], [-7.478, -4.329, 5.273], [-2.495, 4.314, 5.271], [-2.47, 1.463, 5.906], [-4.996, -2.894, 5.937], [0.008, 5.731, 5.893], [-6.734, 2.986, 6.661], [-1.76, 5.639, 6.689], [-1.518, 0.0, 6.709], [-6.444, 0.005, 6.711], [-1.683, 2.994, 6.722], [-6.749, -2.95, 6.74], [-3.99, 4.28, 6.754], [-4.196, -1.352, 6.752], [-4.168, 1.336, 6.789], [-2.434, 7.191, 7.574], [-5.051, 2.864, 7.585], [-7.407, -1.398, 7.666], [-2.44, 4.321, 8.031], [-0.068, 0.008, 8.071], [-4.932, 0.017, 8.103], [-5.78, 4.239, 8.717], [-0.713, 4.232, 8.863], [-0.917, 7.13, 8.924], [-5.57, 1.565, 9.001], [-3.274, -0.433, 9.036], [-0.853, 1.442, 9.101], [-5.894, -1.284, 9.116], [-3.127, 3.065, 9.32], [-3.067, 5.686, 9.293], [-7.318, 1.528, 10.14], [-2.625, 1.111, 10.178], [-4.464, -2.015, 10.229], [-1.322, 3.048, 10.32], [-5.776, 4.083, 10.476], [-2.127, 7.163, 10.524], [-3.486, 4.48, 10.855], [-5.115, 1.783, 10.951], [-6.551, -0.708, 10.964], [-0.515, 1.038, 11.061], [-4.265, -0.276, 11.859], [-1.301, 4.942, 11.893], [-7.298, 3.156, 11.913], [-5.732, -2.862, 11.959], [-2.801, 2.322, 12.021], [-2.05, 0.133, 12.729], [-6.526, 1.012, 12.739], [-3.517, 6.234, 12.766], [-0.504, 2.762, 12.805], [-5.005, 3.569, 12.872], [-7.287, -3.723, 13.707], [-1.317, 6.648, 13.62], [-5.782, -1.111, 13.675], [-4.308, 1.456, 13.684], [-2.804, 4.082, 13.657], [-5.064, 5.351, 14.583], [-6.563, 2.762, 14.572], [-3.558, -0.696, 14.559], [-2.068, 1.899, 14.583], [-0.576, 4.499, 14.583], [-2.839, 5.799, 15.452], [-4.325, 3.204, 15.487], [-1.338, -0.246, 15.456], [-7.32, -1.975, 15.464], [-5.833, 0.618, 15.446], [-0.617, 6.232, 16.339], [-2.103, 3.651, 16.34], [-6.581, 4.502, 16.392], [-5.095, -1.522, 16.352], [-3.599, 1.06, 16.341], [-5.863, 2.36, 17.262], [-7.35, -0.232, 17.278], [-4.36, 4.957, 17.24], [-2.862, -1.093, 17.272], [-1.376, 1.489, 17.239], [-3.634, 2.802, 18.139], [-5.142, 0.219, 18.112], [-2.14, 5.414, 18.138], [-0.638, 7.969, 18.181], [-6.622, -2.386, 18.139]]}}, {"contact_face": "(310)", "contact_strains_percent": [5.7, -3.5], "area_angstrom2": 64.5, "formula": "Cr71Ga63O99", "electron_barrier_eV": 0.62, "hole_barrier_eV": 4.0, "interface_energy_J_per_m2": 1.67, "rough_electron_barriers_at_the_semiconductors_upper_and_lower_faces_from_the_field_in_its_middle_eV": [0.85, 0.4], "k_mesh": [4, 4, 1], "largest_force_eV_per_angstrom": 0.111, "relaxation_settled": true, "thickest_mixed_layer_angstrom": 0.0, "contact_atoms": 71, "contact_atoms_over_3.6_angstrom_from_the_semiconductors": 41, "structure_from_the_learned_potential": {"lattice_angstrom": [[0.0, 8.633, 0.0], [-7.476, -4.317, 0.0], [2.799, 1.667, 37.484]], "species": ["Cr", "Cr", "Cr", "Cr", "Cr", "Cr", "Cr", "Cr", "Cr", "Cr", "Cr", "Cr", "Cr", "Cr", "Cr", "Cr", "Cr", "Cr", "Cr", "Cr", "O", "O", "O", "O", "O", "O", "O", "O", "O", "Ga", "Ga", "Ga", "Ga", "Ga", "Ga", "O", "O", "O", "O", "O", "O", "O", "O", "O", "Ga", "Ga", "Ga", "Ga", "Ga", "Ga", "O", "O", "O", "O", "O", "O", "O", "O", "O", "Ga", "Ga", "Ga", "Ga", "Ga", "Ga", "O", "O", "O", "O", "O", "O", "O", "O", "O", "Ga", "Ga", "Ga", "Ga", "Ga", "Ga", "O", "O", "O", "O", "O", "O", "O", "O", "O", "Ga", "Ga", "Ga", "Ga", "Ga", "Ga", "O", "O", "O", "O", "O", "O", "O", "O", "O", "Ga", "Ga", "Ga", "Ga", "Ga", "Ga", "O", "O", "O", "O", "O", "O", "O", "O", "O", "Ga", "Ga", "Ga", "Ga", "Ga", "Ga", "O", "O", "O", "O", "O", "O", "O", "O", "O", "Ga", "Ga", "Ga", "Ga", "Ga", "Ga", "O", "O", "O", "O", "O", "O", "O", "O", "O", "Ga", "Ga", "Ga", "Ga", "Ga", "Ga", "O", "O", "O", "O", "O", "O", "O", "O", "O", "Ga", "Ga", "Ga", "Ga", "Ga", "Ga", "O", "O", "O", "O", "O", "O", "O", "O", "O", "Ga", "Ga", "Cr", "Ga", "Cr", "Cr", "Cr", "Cr", "Cr", "Cr", "Cr", "Cr", "Cr", "Cr", "Cr", "Cr", "Cr", "Cr", "Cr", "Cr", "Cr", "Cr", "Cr", "Cr", "Cr", "Cr", "Cr", "Cr", "Cr", "Cr", "Cr", "Cr", "Cr", "Cr", "Cr", "Cr", "Cr", "Cr", "Cr", "Cr", "Cr", "Cr", "Cr", "Cr", "Cr", "Cr", "Cr", "Cr", "Cr", "Cr", "Cr", "Cr", "Cr", "Cr"], "cartesian_positions_angstrom": [[-4.3, 5.291, -15.149], [-1.268, 5.272, -15.078], [-2.792, 0.933, -15.11], [-5.775, 0.959, -15.086], [-7.301, -3.352, -15.059], [-4.358, -0.828, -14.277], [-5.771, 3.557, -14.266], [-2.781, 3.548, -14.263], [-1.299, 7.852, -14.225], [-7.314, -0.738, -14.205], [-4.209, 1.768, -13.384], [-1.38, 1.786, -13.358], [-5.97, -2.56, -13.25], [-7.111, 1.965, -13.139], [-2.762, 6.092, -13.088], [-4.259, 4.307, -12.761], [-2.939, -0.132, -12.573], [-5.512, 0.08, -12.53], [-1.097, 4.143, -12.475], [-7.38, 4.309, -12.398], [-1.233, 5.89, -11.882], [-1.424, 2.58, -11.494], [-4.088, 1.207, -11.505], [-6.429, -2.804, -11.367], [-3.591, -1.698, -11.331], [-6.567, 2.778, -11.28], [-6.894, -0.12, -11.199], [-1.602, -0.092, -11.142], [-4.147, 4.112, -11.018], [-2.474, 1.468, -10.328], [-4.834, 5.777, -10.318], [-7.464, 1.446, -10.251], [-7.395, -1.516, -9.96], [-5.057, 2.909, -9.865], [-2.452, -1.356, -9.79], [-5.68, -1.55, -9.069], [-0.792, 4.396, -9.074], [-3.27, 2.704, -9.038], [-0.924, 1.469, -9.03], [-5.922, 1.445, -9.015], [-3.252, 0.145, -8.99], [-0.761, 7.042, -8.976], [-5.745, 4.456, -8.971], [-3.394, 5.782, -8.966], [-2.477, 4.283, -8.175], [-7.465, -4.288, -8.139], [-4.987, -0.001, -8.144], [-2.508, 1.438, -7.521], [-4.969, 5.744, -7.52], [-0.014, 5.757, -7.477], [-6.505, -0.015, -6.785], [-1.51, -0.005, -6.776], [-1.732, 3.003, -6.771], [-3.992, 4.292, -6.768], [-6.716, 3.012, -6.753], [-4.226, -1.307, -6.758], [-6.713, -2.996, -6.751], [-4.242, 1.306, -6.747], [-1.743, 5.62, -6.742], [-0.004, 2.874, -5.898], [-2.493, -1.439, -5.894], [-4.982, 2.876, -5.894], [-4.981, -0.003, -5.293], [-7.473, -4.317, -5.293], [-2.495, 4.316, -5.304], [-3.24, -0.126, -4.512], [-0.764, 1.567, -4.514], [-3.469, 2.87, -4.511], [-5.734, 4.19, -4.511], [-3.256, 5.885, -4.512], [-5.962, -1.443, -4.512], [-0.752, 4.189, -4.517], [-5.749, 1.564, -4.514], [-0.977, 7.19, -4.513], [-2.492, 1.439, -3.657], [-4.984, -2.878, -3.657], [0.0, 5.755, -3.657], [0.0, 2.878, -3.064], [-2.492, -1.439, -3.064], [-4.984, 2.878, -3.064], [-6.72, 0.128, -2.24], [-1.736, 2.75, -2.24], [-6.498, -2.878, -2.24], [-1.736, 0.128, -2.24], [-4.228, -1.567, -2.24], [-1.513, 5.755, -2.24], [-4.228, 4.445, -2.24], [-6.72, 2.75, -2.24], [-4.005, 1.439, -2.24], [-4.984, 0.0, -1.417], [-7.476, -4.316, -1.417], [-2.492, 4.316, -1.417], [-2.492, 1.439, -0.823], [-4.984, 5.755, -0.823], [-7.476, 1.439, -0.823], [-0.757, 1.311, 0.0], [-5.741, -1.311, 0.0], [-0.979, 4.316, 0.0], [-3.249, 5.627, 0.0], [-0.757, 7.322, 0.0], [-3.471, 0.0, 0.0], [-5.741, 1.311, 0.0], [-3.249, 3.006, 0.0], [-5.963, 4.316, 0.0], [0.0, 2.878, 0.823], [-2.492, -1.439, 0.823], [-4.984, 2.878, 0.823], [-4.984, 0.0, 1.417], [-7.476, -4.316, 1.417], [-2.492, 4.316, 1.417], [-4.228, 1.567, 2.24], [-6.72, -0.128, 2.24], [-4.005, -1.439, 2.24], [-6.72, -2.75, 2.24], [-1.736, -0.128, 2.24], [-6.498, 2.878, 2.24], [-1.736, 5.884, 2.24], [-4.228, 4.188, 2.24], [-1.513, 2.878, 2.24], [-2.492, 1.439, 3.064], [-4.984, -2.878, 3.064], [0.0, 5.755, 3.064], [0.0, 2.878, 3.657], [-2.492, -1.439, 3.657], [-4.984, 2.878, 3.657], [-5.752, -1.565, 4.509], [-3.241, 0.128, 4.507], [-5.96, 1.442, 4.509], [-0.761, 7.069, 4.509], [-5.738, 4.444, 4.504], [-0.978, 1.443, 4.508], [-3.254, 2.749, 4.506], [-0.748, 4.446, 4.505], [-3.468, 5.76, 4.503], [-4.979, 0.001, 5.3], [-7.477, -4.314, 5.299], [-2.489, 4.317, 5.289], [-2.497, 1.443, 5.899], [-4.991, -2.883, 5.893], [0.009, 5.766, 5.895], [-4.25, -1.302, 6.718], [-1.732, 3.01, 6.738], [-1.726, 5.63, 6.741], [-6.708, 3.008, 6.747], [-6.727, -3.014, 6.75], [-4.229, 1.309, 6.76], [-4.002, 4.328, 6.757], [-1.512, 0.007, 6.774], [-6.508, 0.024, 6.787], [-2.52, -1.441, 7.47], [-0.002, 2.877, 7.512], [-4.977, 2.886, 7.557], [-2.493, 4.342, 8.132], [-7.442, 4.31, 8.149], [-5.003, 0.006, 8.159], [-5.924, -1.48, 8.964], [-3.239, 5.939, 8.96], [-3.405, 2.87, 8.97], [-3.257, -0.126, 8.975], [-0.773, 1.588, 9.02], [-0.871, 7.173, 9.022], [-5.741, 4.207, 9.03], [-0.804, 4.207, 9.041], [-5.682, 1.615, 9.057], [-2.499, 1.396, 9.777], [-7.424, 1.425, 9.885], [-4.989, -2.863, 9.924], [-2.428, 7.188, 10.235], [0.009, 2.881, 10.301], [-4.863, 2.919, 10.383], [-6.638, 0.097, 10.974], [-4.084, 4.506, 11.029], [-1.684, 0.102, 11.138], [-6.537, -2.759, 11.297], [-1.411, 5.986, 11.332], [-3.658, 1.69, 11.341], [-3.976, -1.429, 11.424], [-6.388, 2.89, 11.577], [-1.41, 2.991, 11.802], [-2.521, 4.605, 11.983], [-0.013, 0.12, 12.105], [-3.201, 0.094, 12.533], [-5.93, 0.008, 12.604], [-2.833, 2.334, 13.122], [-4.271, -1.887, 13.295], [-1.472, 6.572, 13.344], [-0.286, 2.527, 13.394], [-6.024, 2.523, 13.425], [-1.551, 0.774, 14.203], [-6.033, 5.117, 14.303], [-4.487, 0.794, 14.315], [-0.044, 5.164, 14.336], [-2.931, 5.092, 14.329], [-7.431, 3.396, 15.006], [-4.485, 3.373, 15.056], [-5.965, -0.971, 15.074], [-2.991, -0.971, 15.078], [-1.436, 3.355, 15.116], [-2.984, 1.67, 16.0], [-4.499, 5.961, 16.031], [0.018, 1.647, 16.04], [-5.961, 1.655, 16.063], [-1.495, 5.982, 16.068], [-2.996, 4.245, 16.959], [0.017, 4.253, 16.958], [-1.482, -0.055, 16.91], [-4.48, -0.063, 16.951], [-5.97, 4.258, 16.946], [-1.486, 2.543, 17.836], [-5.975, -1.769, 17.832], [0.01, 6.874, 17.819], [-2.986, 6.866, 17.829], [-4.481, 2.55, 17.836], [0.005, 0.823, 18.756], [-4.476, 5.144, 18.759], [-5.971, 0.831, 18.758], [-1.487, 5.146, 18.748], [-2.981, 0.83, 18.738], [-5.976, 3.431, 19.673], [-2.985, 3.428, 19.662], [-4.479, -0.884, 19.666], [0.005, 3.425, 19.654], [-1.49, 7.754, 19.64], [-4.475, 1.732, 20.576], [-1.484, 1.718, 20.546], [-2.985, 6.046, 20.549], [-5.975, -2.6, 20.554], [0.014, 6.045, 20.546], [-2.97, 0.011, 21.463], [0.018, 8.612, 21.502], [-1.478, 4.332, 21.439], [-4.475, 4.325, 21.503], [-5.964, 0.011, 21.466]]}, "structure_relaxed_in_r2scan": {"lattice_angstrom": [[0.0, 8.633, 0.0], [-7.476, -4.317, 0.0], [2.734, 1.632, 37.396]], "species": ["Cr", "Cr", "Cr", "Cr", "Cr", "Cr", "Cr", "Cr", "Cr", "Cr", "Cr", "Cr", "Cr", "Cr", "Cr", "Cr", "Cr", "Cr", "Cr", "Cr", "O", "O", "O", "O", "O", "O", "O", "O", "O", "Ga", "Ga", "Ga", "Ga", "Ga", "Ga", "O", "O", "O", "O", "O", "O", "O", "O", "O", "Ga", "Ga", "Ga", "Ga", "Ga", "Ga", "O", "O", "O", "O", "O", "O", "O", "O", "O", "Ga", "Ga", "Ga", "Ga", "Ga", "Ga", "O", "O", "O", "O", "O", "O", "O", "O", "O", "Ga", "Ga", "Ga", "Ga", "Ga", "Ga", "O", "O", "O", "O", "O", "O", "O", "O", "O", "Ga", "Ga", "Ga", "Ga", "Ga", "Ga", "O", "O", "O", "O", "O", "O", "O", "O", "O", "Ga", "Ga", "Ga", "Ga", "Ga", "Ga", "O", "O", "O", "O", "O", "O", "O", "O", "O", "Ga", "Ga", "Ga", "Ga", "Ga", "Ga", "O", "O", "O", "O", "O", "O", "O", "O", "O", "Ga", "Ga", "Ga", "Ga", "Ga", "Ga", "O", "O", "O", "O", "O", "O", "O", "O", "O", "Ga", "Ga", "Ga", "Ga", "Ga", "Ga", "O", "O", "O", "O", "O", "O", "O", "O", "O", "Ga", "Ga", "Ga", "Ga", "Ga", "Ga", "O", "O", "O", "O", "O", "O", "O", "O", "O", "Ga", "Ga", "Cr", "Ga", "Cr", "Cr", "Cr", "Cr", "Cr", "Cr", "Cr", "Cr", "Cr", "Cr", "Cr", "Cr", "Cr", "Cr", "Cr", "Cr", "Cr", "Cr", "Cr", "Cr", "Cr", "Cr", "Cr", "Cr", "Cr", "Cr", "Cr", "Cr", "Cr", "Cr", "Cr", "Cr", "Cr", "Cr", "Cr", "Cr", "Cr", "Cr", "Cr", "Cr", "Cr", "Cr", "Cr", "Cr", "Cr", "Cr", "Cr", "Cr", "Cr", "Cr"], "cartesian_positions_angstrom": [[-4.229, 5.318, -15.18], [-1.206, 5.275, -15.076], [-2.744, 0.957, -15.087], [-5.699, 0.991, -15.085], [-7.247, -3.336, -15.046], [-4.288, -0.835, -14.258], [-5.689, 3.604, -14.259], [-2.741, 3.581, -14.278], [-1.243, 7.869, -14.237], [-7.212, -0.727, -14.238], [-4.175, 1.79, -13.356], [-1.338, 1.862, -13.328], [-5.969, -2.542, -13.236], [-7.075, 1.988, -13.175], [-2.555, 6.081, -13.155], [-4.142, 4.382, -12.754], [-2.892, -0.095, -12.565], [-5.505, 0.138, -12.488], [-0.892, 4.102, -12.483], [-7.481, 4.35, -12.38], [-1.175, 5.856, -11.867], [-1.362, 2.612, -11.385], [-4.09, 1.22, -11.458], [-6.405, -2.786, -11.334], [-3.574, -1.696, -11.313], [-6.549, 2.804, -11.256], [-6.835, -0.095, -11.128], [-1.614, -0.062, -11.082], [-4.126, 4.132, -11.001], [-2.477, 1.506, -10.314], [-4.806, 5.796, -10.324], [-7.456, 1.475, -10.251], [-7.384, -1.539, -9.968], [-5.072, 2.922, -9.906], [-2.464, -1.337, -9.792], [-5.684, -1.56, -9.015], [-0.776, 4.423, -9.018], [-3.275, 2.712, -9.0], [-0.927, 1.476, -8.964], [-5.928, 1.468, -8.968], [-3.253, 0.152, -8.946], [-0.776, 7.05, -8.949], [-5.741, 4.45, -8.937], [-3.401, 5.792, -8.923], [-2.482, 4.286, -8.184], [-7.462, -4.294, -8.142], [-4.992, 0.008, -8.147], [-2.498, 1.44, -7.527], [-4.972, 5.746, -7.535], [-0.018, 5.744, -7.503], [-6.501, -0.01, -6.745], [-1.509, -0.0, -6.735], [-1.739, 3.007, -6.735], [-3.995, 4.3, -6.735], [-6.731, 3.002, -6.721], [-4.233, -1.309, -6.721], [-6.708, -3.003, -6.716], [-4.231, 1.305, -6.715], [-1.736, 5.62, -6.709], [-0.002, 2.872, -5.903], [-2.494, -1.44, -5.899], [-4.987, 2.876, -5.904], [-4.98, -0.004, -5.302], [-7.475, -4.318, -5.302], [-2.495, 4.316, -5.314], [-3.244, -0.129, -4.485], [-0.758, 1.566, -4.487], [-3.472, 2.876, -4.485], [-5.738, 4.186, -4.486], [-3.251, 5.883, -4.484], [-5.965, -1.438, -4.485], [-0.754, 4.186, -4.491], [-5.744, 1.563, -4.486], [-0.98, 7.194, -4.484], [-2.492, 1.439, -3.657], [-4.984, -2.878, -3.657], [0.0, 5.755, -3.657], [0.0, 2.878, -3.064], [-2.492, -1.439, -3.064], [-4.984, 2.878, -3.064], [-6.72, 0.128, -2.24], [-1.736, 2.75, -2.24], [-6.498, -2.878, -2.24], [-1.736, 0.128, -2.24], [-4.228, -1.567, -2.24], [-1.513, 5.755, -2.24], [-4.228, 4.445, -2.24], [-6.72, 2.75, -2.24], [-4.005, 1.439, -2.24], [-4.984, 0.0, -1.417], [-7.476, -4.316, -1.417], [-2.492, 4.316, -1.417], [-2.492, 1.439, -0.823], [-4.984, 5.755, -0.823], [-7.476, 1.439, -0.823], [-0.757, 1.311, 0.0], [-5.741, -1.311, 0.0], [-0.979, 4.316, 0.0], [-3.249, 5.627, 0.0], [-0.757, 7.322, 0.0], [-3.471, 0.0, 0.0], [-5.741, 1.311, 0.0], [-3.249, 3.006, 0.0], [-5.963, 4.316, 0.0], [0.0, 2.878, 0.823], [-2.492, -1.439, 0.823], [-4.984, 2.878, 0.823], [-4.984, 0.0, 1.417], [-7.476, -4.316, 1.417], [-2.492, 4.316, 1.417], [-4.228, 1.567, 2.24], [-6.72, -0.128, 2.24], [-4.005, -1.439, 2.24], [-6.72, -2.75, 2.24], [-1.736, -0.128, 2.24], [-6.498, 2.878, 2.24], [-1.736, 5.884, 2.24], [-4.228, 4.188, 2.24], [-1.513, 2.878, 2.24], [-2.492, 1.439, 3.064], [-4.984, -2.878, 3.064], [0.0, 5.755, 3.064], [0.0, 2.878, 3.657], [-2.492, -1.439, 3.657], [-4.984, 2.878, 3.657], [-5.745, -1.562, 4.482], [-3.243, 0.132, 4.482], [-5.962, 1.439, 4.479], [-0.758, 7.071, 4.481], [-5.737, 4.448, 4.479], [-0.98, 1.438, 4.481], [-3.25, 2.751, 4.482], [-0.751, 4.45, 4.479], [-3.469, 5.755, 4.476], [-4.979, 0.005, 5.31], [-7.473, -4.314, 5.306], [-2.488, 4.318, 5.302], [-2.494, 1.447, 5.906], [-4.986, -2.877, 5.9], [0.006, 5.769, 5.899], [-4.231, -1.298, 6.688], [-1.719, 3.019, 6.705], [-1.73, 5.632, 6.715], [-6.709, 3.013, 6.712], [-6.733, -3.012, 6.711], [-4.233, 1.314, 6.73], [-3.997, 4.326, 6.724], [-1.514, 0.002, 6.743], [-6.504, 0.024, 6.743], [-2.512, -1.441, 7.492], [0.007, 2.883, 7.516], [-4.98, 2.891, 7.561], [-2.49, 4.337, 8.148], [-7.453, 4.313, 8.153], [-5.005, 0.017, 8.17], [-5.925, -1.48, 8.891], [-3.241, 5.942, 8.937], [-3.401, 2.846, 8.927], [-3.255, -0.128, 8.952], [-0.787, 1.594, 8.966], [-0.89, 7.174, 8.994], [-5.729, 4.192, 8.948], [-0.791, 4.222, 9.01], [-5.697, 1.616, 9.019], [-2.486, 1.382, 9.795], [-7.421, 1.45, 9.944], [-5.004, -2.887, 9.888], [-2.441, 7.193, 10.258], [0.008, 2.888, 10.285], [-4.862, 2.89, 10.378], [-6.586, 0.078, 10.93], [-4.084, 4.479, 10.968], [-1.672, 0.091, 11.145], [-6.523, -2.814, 11.115], [-1.41, 5.984, 11.317], [-3.674, 1.669, 11.304], [-3.987, -1.454, 11.432], [-6.41, 2.86, 11.525], [-1.412, 3.004, 11.726], [-2.551, 4.606, 11.968], [0.032, 0.176, 12.1], [-3.258, 0.111, 12.565], [-5.984, -0.081, 12.606], [-2.757, 2.266, 13.066], [-4.322, -1.972, 13.284], [-1.456, 6.501, 13.362], [-0.43, 2.563, 13.443], [-6.1, 2.449, 13.398], [-1.553, 0.677, 14.247], [-5.968, 5.028, 14.353], [-4.541, 0.731, 14.312], [-0.055, 5.078, 14.353], [-2.958, 5.046, 14.308], [-7.47, 3.314, 15.04], [-4.496, 3.295, 15.047], [-5.965, -1.035, 15.057], [-2.999, -1.049, 15.09], [-1.46, 3.27, 15.165], [-2.988, 1.603, 15.992], [-4.52, 5.9, 16.017], [0.02, 1.57, 16.029], [-5.995, 1.602, 16.054], [-1.521, 5.907, 16.067], [-3.021, 4.198, 16.944], [0.011, 4.2, 16.959], [-1.499, -0.112, 16.924], [-4.498, -0.125, 16.922], [-5.984, 4.195, 16.96], [-1.499, 2.489, 17.816], [-5.993, -1.815, 17.792], [0.002, 6.827, 17.786], [-3.006, 6.818, 17.807], [-4.49, 2.499, 17.797], [0.002, 0.79, 18.722], [-4.484, 5.103, 18.711], [-5.977, 0.791, 18.708], [-1.496, 5.102, 18.714], [-2.984, 0.796, 18.692], [-5.978, 3.388, 19.637], [-2.996, 3.396, 19.62], [-4.504, -0.924, 19.626], [-0.007, 3.391, 19.623], [-1.511, 7.717, 19.586], [-4.488, 1.7, 20.489], [-1.5, 1.68, 20.498], [-2.987, 6.01, 20.483], [-5.98, -2.622, 20.473], [0.01, 6.015, 20.472], [-2.983, -0.021, 21.38], [0.017, 8.598, 21.416], [-1.49, 4.297, 21.374], [-4.466, 4.31, 21.417], [-5.979, -0.016, 21.374]]}}], "notes_on_the_results": {"notes": ["in cell 1 the two interfaces together hold much more O than the semiconductor's formula gives, as the search could add and remove atoms; a real contact with less O to draw on could have another barrier", "at electron barriers under 0.27 eV the Fermi level is inside r²SCAN's own conduction band, whose electrons may hold the barrier up", "the search could add or remove atoms at the chemical potentials given, as if from a reservoir, and the interface energy includes what that gained; had the two crystals been their only source, with pure elements left over, the same cells would give 2.53 J/m², or less if those elements reacted in turn"]}, "run_times": ["structure search with the learned potential PET-MAD, 3 runs (204 to 233 atoms): 769 to 1,294 s each on 16 vCPUs (AMD EPYC, Intel Xeon).", "r²SCAN relaxation in our DFT code, 3 runs (204 to 233 atoms): 705 to 869 s each on 16 vCPUs (AMD EPYC, Intel Xeon).", "r²SCAN single point in our DFT code (228 atoms): 1,822 s on 16 vCPUs (AMD EPYC).", "r²SCAN single point in our DFT code (204 atoms): 357 s on 16 vCPUs (AMD EPYC).", "r²SCAN single point in our DFT code (233 atoms): 204 s on 60 vCPUs (AMD EPYC)."]}